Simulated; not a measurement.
{"material": "amorphous SiO₂/largely crystalline HfO₂ with an oxide layer of Zr, at 3.6×10¹⁴ cations/cm²", "family": "thinner and thicker dipole layers between amorphous silica and largely crystalline hafnia", "design": {"dopant": "Zr", "codopant": null, "share": 50, "cations": 4}, "added_cations_1e14_per_cm2": {"Zr": 3.63}, "method": "Learned potentials made this structure. NEP89 quenched the two films, and PET-MAD relaxed them, and then, with every mass set to 25 u, melted the middle of the stack at 5000 K, held it at 3200 K for 4.5 ps, cooled it to 1400 K in 9 ps and then to 100 K, and relaxed it. r²SCAN at 500 eV (PAW, Γ point, dipole correction) then relaxed it for up to 12 steps, towards 0.12 eV/Å. Atoms tagged 0 stayed where the potentials put them, and those tagged 2 moved as one body. The undoped stacks' and crystalline oxides' values were calculated beforehand in the DFT code, with the same PAW files. A threshold shift is the vacuum step of a blank, which is the same stack with a layer of HfO₂, less this stack's. The blank's layer has as many cations as this one. What HSE06 adds to the blank is taken from a blank with eight. No cell was tested for whether bonds still join the silica to the hafnia.", "check_against_measurements": "At this dose the method failed its check. With La, Al and Y, mean shifts from the blank were 0.165 V off, where predicting no shift gives 0.166, though the three came out in the measured order. From the stack with no layer, which wasn't the check's zero, they were 0.05 V off. The measured values were interpolated or scaled from other doses, and the other elements and quantities are unchecked at this one. No measured shift was compared for Zr.", "limits": "There is no silicon channel, gate metal or fixed charge, and the layer was put at the interface by hand. The potentials have no explicit long-range electrostatics. PET-MAD's energies favour large dipoles more than r²SCAN's do, so it probably exaggerates differences between layers. The slab's free faces can set its gap. The melt's height is fixed by an assumed volume for each oxide, which the added thickness mostly repeats.", "note": "This is one small glass. Its step scatters from glass to glass by 0.6 to 1.2 V, depending on the layer, so only the mean of many is a prediction. A state's shares are as the DFT code divides it among the atoms, and another division would give other shares.", "zero_of_the_shifts": "The blank only adds HfO₂ to HfO₂, which should shift nothing, yet its vacuum step lies 0.21 ± 0.05 V from that of the stack with no layer, for an unknown cause. So the zero of these shifts is unsure by about that much, and those from the blank were mostly more negative than the measured ones. This layer's mean shift is negative from the blank and positive from the stack with no layer, so the calculation doesn't show which way it moves a threshold.", "threshold_shift_of_all_cells_V": {"mean": -0.005, "standard_error": 0.066, "cells": 126, "mean_from_the_stack_with_no_layer": 0.207}, "r2SCAN": {"vacuum_step_hafnia_less_silica_eV": -1.444, "slab_gap_eV": 4.203, "highest_filled_state_shares": {"O": 0.95, "Si": 0.02, "Hf": 0.02, "Zr": 0.01}, "lowest_empty_state_shares": {"O": 0.39, "Si": 0.0, "Hf": 0.6, "Zr": 0.0}, "threshold_shift_V": 0.257, "largest_force_left_eV_per_angstrom": 0.113, "dopants": {"Zr": {"effective_coordination_number": 5.34, "oxygen_bond_angstrom": 2.083, "share_of_its_oxygens_on_Si": 0.33, "share_of_its_oxygens_on_Hf": 0.76}}, "Si_O_Si_bridges": 42, "oxygens_on_one_Si": 12, "O_O_bonds": 0}, "structure_from_the_learned_potentials": {"cell_angstrom": [10.5, 10.5, 28.0], "elements": "O O O O O O Si O O O O O Si Si O O Si O O Si O O Si Si O O O Si O Si Si O O O O O Si O O O Si O O Si Si Si O Si Si Si Si Si O O Si Si O O O O O Si O O Si O O O O O O O Hf O Hf Hf O Hf Hf Hf O Hf O O O O O O O Hf Hf O Hf Hf O O O O Hf O O O Hf O O O O Hf O O O O O Hf O O O Hf Hf Hf O Hf O O O Hf Hf O O O O O O O O O O Hf Hf O O O Hf O O Zr Zr O O O O O Zr Zr O O", "tags": "110111010000111101000011111101010110011010100010111110011111100110000001211121212222122121212111212211212112111221112111122221221122122221211122111111111111", "positions_angstrom": [[7.737, 4.378, 10.594], [3.28, 9.802, 10.29], [5.738, 10.232, 6.32], [2.563, 0.372, 15.268], [0.801, 5.852, 14.581], [4.44, 1.791, 10.449], [6.43, 6.566, 7.548], [0.293, 6.327, 11.914], [1.25, 0.537, 7.433], [0.655, 1.933, 5.313], [3.642, 8.702, 6.758], [6.142, 5.999, 9.07], [7.601, 7.286, 12.742], [3.678, 8.234, 10.426], [10.048, 1.359, 9.102], [5.443, 1.359, 15.552], [0.728, 7.141, 7.949], [2.136, 1.687, 9.574], [9.621, 7.134, 5.403], [8.644, 1.46, 8.288], [10.139, 5.967, 7.707], [3.02, 0.403, 5.64], [4.694, 7.885, 13.037], [8.767, 1.337, 13.201], [8.401, 8.605, 12.23], [8.846, 2.135, 11.789], [7.354, 0.656, 13.674], [10.217, 5.713, 13.288], [0.461, 9.756, 5.208], [3.314, 9.472, 15.029], [0.999, 1.764, 8.47], [2.563, 7.489, 11.331], [2.16, 6.698, 7.297], [0.834, 7.303, 9.513], [5.083, 4.436, 10.951], [4.944, 6.432, 6.834], [1.363, 0.512, 5.817], [7.676, 2.233, 9.33], [9.946, 10.211, 15.946], [7.773, 0.113, 8.061], [3.496, 0.787, 9.649], [8.379, 9.39, 5.891], [6.832, 6.459, 11.606], [7.14, 9.61, 6.948], [4.124, 10.233, 6.698], [3.674, 7.267, 7.469], [3.965, 2.752, 12.884], [10.28, 2.947, 6.298], [0.985, 7.487, 11.077], [9.649, 8.694, 15.463], [9.869, 9.165, 12.692], [7.705, 2.778, 10.853], [8.694, 6.34, 13.466], [0.056, 8.493, 7.354], [9.87, 8.713, 5.901], [4.882, 2.895, 11.574], [10.39, 8.397, 14.038], [0.389, 8.92, 11.485], [3.919, 6.655, 13.739], [8.082, 8.658, 15.084], [5.717, 3.838, 14.504], [9.252, 5.818, 6.35], [8.962, 2.128, 6.836], [4.915, 8.081, 11.448], [6.414, 5.321, 10.53], [9.746, 4.379, 5.707], [3.961, 7.389, 9.064], [6.796, 8.162, 7.612], [7.65, 5.815, 6.756], [4.055, 0.388, 8.191], [0.745, 3.134, 7.613], [9.896, 0.219, 13.019], [5.239, 6.721, 21.262], [3.874, 4.715, 16.079], [4.948, 0.45, 17.432], [8.679, 5.651, 17.216], [5.238, 2.837, 22.736], [6.972, 8.361, 18.603], [3.488, 4.133, 22.366], [1.65, 0.801, 17.097], [1.739, 2.838, 22.738], [6.99, 9.384, 22.363], [10.489, 0.354, 20.977], [6.988, 2.884, 20.781], [8.631, 9.479, 18.838], [5.241, 8.089, 22.733], [5.238, 0.03, 22.788], [1.975, 3.156, 15.056], [3.487, 2.882, 20.781], [2.695, 6.295, 15.262], [3.489, 9.384, 22.363], [6.983, 10.054, 16.987], [6.986, 4.133, 22.366], [0.121, 3.401, 18.667], [2.312, 8.254, 15.284], [8.643, 4.646, 15.451], [3.489, 0.356, 20.974], [4.099, 9.327, 13.57], [8.737, 6.72, 21.264], [10.492, 8.134, 20.777], [3.086, 10.036, 17.874], [8.776, 1.762, 19.19], [10.489, 9.381, 22.364], [1.724, 1.818, 19.056], [3.49, 5.606, 20.976], [9.882, 7.603, 16.698], [6.913, 6.955, 17.129], [1.738, 6.72, 21.261], [8.715, 4.305, 18.784], [9.059, 2.254, 14.52], [5.371, 1.686, 19.034], [8.739, 8.088, 22.734], [8.738, 0.03, 22.792], [7.038, 3.09, 18.69], [3.466, 2.034, 17.105], [5.12, 4.252, 18.811], [10.49, 2.881, 20.784], [8.91, 0.52, 17.552], [10.388, 8.262, 18.681], [3.361, 3.211, 18.763], [7.562, 2.012, 17.043], [5.24, 1.47, 21.263], [3.49, 8.133, 20.779], [1.738, 5.279, 22.789], [5.238, 5.28, 22.79], [3.997, 2.828, 14.911], [1.739, 1.47, 21.265], [8.74, 2.839, 22.738], [8.773, 6.943, 19.067], [1.858, 4.396, 18.877], [8.735, 5.279, 22.792], [6.987, 5.606, 20.976], [1.697, 7.425, 19.079], [6.992, 8.134, 20.778], [1.738, 8.088, 22.732], [6.991, 0.358, 20.975], [1.74, 0.029, 22.791], [3.541, 8.219, 18.652], [10.488, 4.134, 22.367], [3.62, 6.972, 17.062], [5.212, 6.934, 19.127], [6.843, 4.402, 17.054], [8.741, 1.471, 21.266], [10.486, 5.606, 20.978], [0.046, 4.759, 17.071], [7.273, 3.143, 15.329], [5.237, 5.7, 17.396], [0.451, 10.094, 18.189], [6.268, 7.909, 13.603], [10.198, 4.13, 13.242], [10.5, 2.112, 17.029], [4.7, 9.357, 15.94], [6.516, 9.834, 14.919], [0.096, 3.663, 15.186], [6.424, 2.445, 11.784], [5.289, 9.42, 18.811]]}, "structure_after_r2SCAN": {"cell_angstrom": [10.5, 10.5, 28.0], "elements": "O O O O O O Si O O O O O Si Si O O Si O O Si O O Si Si O O O Si O Si Si O O O O O Si O O O Si O O Si Si Si O Si Si Si Si Si O O Si Si O O O O O Si O O Si O O O O O O O Hf O Hf Hf O Hf Hf Hf O Hf O O O O O O O Hf Hf O Hf Hf O O O O Hf O O O Hf O O O O Hf O O O O O Hf O O O Hf Hf Hf O Hf O O O Hf Hf O O O O O O O O O O Hf Hf O O O Hf O O Zr Zr O O O O O Zr Zr O O", "tags": "110111010000111101000011111101010110011010100010111110011111100110000001211121212222122121212111212211212112111221112111122221221122122221211122111111111111", "positions_angstrom": [[7.809, 4.444, 10.556], [3.396, 9.851, 10.325], [5.738, 10.232, 6.32], [2.853, 0.595, 15.246], [1.005, 6.05, 14.547], [4.448, 1.903, 10.419], [6.43, 6.566, 7.548], [0.367, 6.482, 11.888], [1.25, 0.537, 7.433], [0.655, 1.933, 5.313], [3.642, 8.702, 6.758], [6.142, 5.999, 9.07], [7.799, 7.419, 12.682], [3.777, 8.275, 10.421], [10.051, 1.345, 9.095], [5.707, 1.561, 15.518], [0.728, 7.141, 7.949], [2.144, 1.678, 9.565], [9.621, 7.134, 5.403], [8.644, 1.46, 8.288], [10.139, 5.967, 7.707], [3.02, 0.403, 5.64], [4.907, 8.034, 13.02], [8.966, 1.516, 13.179], [8.616, 8.727, 12.167], [8.963, 2.326, 11.777], [7.564, 0.818, 13.638], [10.388, 5.876, 13.29], [0.461, 9.756, 5.208], [3.566, 9.672, 15.011], [0.999, 1.764, 8.47], [2.671, 7.531, 11.331], [2.16, 6.698, 7.297], [0.891, 7.357, 9.498], [5.191, 4.531, 11.019], [4.944, 6.432, 6.834], [1.363, 0.512, 5.817], [7.709, 2.271, 9.319], [10.175, 10.448, 15.899], [7.773, 0.113, 8.061], [3.536, 0.833, 9.653], [8.379, 9.39, 5.891], [7.026, 6.577, 11.548], [7.14, 9.61, 6.948], [4.124, 10.233, 6.698], [3.674, 7.267, 7.469], [4.107, 2.826, 12.902], [10.28, 2.947, 6.298], [1.103, 7.6, 11.043], [9.884, 8.931, 15.416], [10.068, 9.332, 12.631], [7.779, 2.851, 10.824], [8.858, 6.492, 13.475], [0.056, 8.493, 7.354], [9.87, 8.713, 5.901], [4.969, 2.965, 11.555], [10.611, 8.602, 13.991], [0.589, 9.074, 11.427], [4.133, 6.837, 13.774], [8.318, 8.869, 15.038], [5.944, 4.011, 14.444], [9.252, 5.818, 6.35], [8.962, 2.128, 6.836], [5.042, 8.138, 11.416], [6.505, 5.404, 10.541], [9.746, 4.379, 5.707], [3.961, 7.389, 9.064], [6.796, 8.162, 7.612], [7.65, 5.815, 6.756], [4.055, 0.388, 8.191], [0.745, 3.134, 7.613], [10.082, 0.394, 12.939], [5.508, 7.034, 21.225], [4.121, 4.94, 16.054], [5.218, 0.711, 17.416], [8.945, 5.904, 17.162], [5.507, 3.15, 22.698], [7.239, 8.627, 18.556], [3.757, 4.446, 22.328], [1.918, 1.066, 17.063], [2.008, 3.151, 22.701], [7.259, 9.697, 22.326], [10.758, 0.668, 20.94], [7.257, 3.197, 20.744], [8.901, 9.753, 18.807], [5.51, 8.402, 22.696], [5.507, 0.343, 22.75], [2.208, 3.35, 15.088], [3.756, 3.196, 20.743], [2.894, 6.501, 15.283], [3.758, 9.697, 22.326], [7.242, 10.278, 16.956], [7.255, 4.446, 22.328], [0.382, 3.673, 18.63], [2.542, 8.471, 15.269], [8.906, 4.842, 15.445], [3.758, 0.669, 20.936], [4.352, 9.492, 13.555], [9.006, 7.033, 21.226], [10.761, 8.447, 20.74], [3.342, 10.304, 17.853], [9.046, 2.048, 19.15], [10.758, 9.694, 22.327], [1.992, 2.1, 19.008], [3.759, 5.919, 20.939], [10.141, 7.854, 16.657], [7.176, 7.207, 17.087], [2.007, 7.033, 21.224], [8.969, 4.586, 18.734], [9.268, 2.42, 14.506], [5.621, 1.976, 19.006], [9.008, 8.402, 22.697], [9.007, 0.343, 22.755], [7.292, 3.374, 18.654], [3.748, 2.285, 17.068], [5.375, 4.547, 18.788], [10.758, 3.194, 20.746], [9.165, 0.781, 17.515], [10.652, 8.537, 18.64], [3.631, 3.491, 18.72], [7.774, 2.248, 17.037], [5.509, 1.783, 21.225], [3.759, 8.446, 20.741], [2.007, 5.592, 22.751], [5.507, 5.593, 22.753], [4.229, 3.005, 14.898], [2.007, 1.783, 21.228], [9.009, 3.152, 22.701], [9.038, 7.227, 19.027], [2.126, 4.666, 18.851], [9.004, 5.592, 22.754], [7.256, 5.919, 20.938], [1.963, 7.716, 19.053], [7.261, 8.447, 20.74], [2.007, 8.401, 22.695], [7.26, 0.671, 20.938], [2.008, 0.342, 22.753], [3.81, 8.491, 18.617], [10.756, 4.447, 22.33], [3.847, 7.202, 17.054], [5.489, 7.224, 19.081], [7.074, 4.647, 17.003], [9.01, 1.784, 21.229], [10.755, 5.919, 20.94], [0.326, 5.02, 17.041], [7.497, 3.36, 15.309], [5.492, 5.965, 17.349], [0.71, 10.365, 18.135], [6.488, 8.062, 13.547], [10.419, 4.289, 13.239], [10.737, 2.361, 16.998], [4.942, 9.564, 15.942], [6.744, 10.022, 14.897], [0.333, 3.853, 15.176], [6.497, 2.463, 11.721], [5.555, 9.697, 18.784]]}, "run_times": ["melt and quench of 2 cells with the learned potential PET-MAD, 64 runs (156 atoms): 1,876 to 5,556 s each on 4 vCPUs (AMD EPYC, Intel Xeon).", "r²SCAN relaxation, 128 runs (156 atoms): 100 to 693 s each on 16 vCPUs (AMD EPYC, Intel Xeon).", "HSE06 single point, 4 runs (156 atoms): 367 to 879 s each on 16 vCPUs (AMD EPYC, Intel Xeon)."]}